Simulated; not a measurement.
{"formula": "SrN", "space_group": "C2/m", "property": "band gap and magnetic moments under pressure", "method": {"name": "r²SCAN, from cells of slightly less and more volume with the shape and atoms relaxed, at 0 K", "program": "dft", "known_error": "In our tests of r²SCAN on nine mostly stiff crystals without moments, the gap's dE/d ln V was on average 1.0 eV from the measured one and its dE/dP 7 meV per GPa, though a soft crystal's error per GPa can be many times that, and those tests say nothing of a magnet's slopes."}, "notes": ["The remaining notes are on the crystal's structure and ground state.", "r²SCAN can choose the wrong magnetic order, or give one to a crystal that really has none."], "caution": "Some of these results are doubtful; see the notes after them.", "structure": {"cell": {"a": 13.492, "b": 3.79, "c": 6.705, "beta": 94.38}, "sites": [["Sr", "4i", 0.144, 0, 0.4115], ["Sr", "4i", 0.346, 0, 0.1121], ["N", "4i", 0.2545, 0, 0.7516], ["N", "4i", 0.4781, 0, 0.4156]], "relaxed_in": "r²SCAN", "starting_structure": "a measured one from the Crystallography Open Database"}, "values": {"gap_slope_with_pressure_meV_per_GPa": 26.6, "gap_slope_with_log_volume_eV": -1.08, "least_direct_gap_slope_with_log_volume_eV": -0.45, "log_moment_slope_with_log_volume": 0.07, "hydrostatic_bulk_modulus_GPa": 40.7}, "ground_state": {"method": "r²SCAN", "program": "dft", "energy_above_hull_meV_per_atom": 0, "band_gap_eV": 0.57, "magnetic_order": "antiferromagnetic"}, "notes_on_the_results": {"notes": ["With 2% less and more volume (steps of 0.02 in ln V), and the shape and atoms relaxed, in the same magnetic order, the pressure changes by +0.84 and −0.79 GPa, which is a bulk modulus of 40.7 GPa. Each 1% of volume changes a by 0.41%, b by 0.28% and c by 0.34%, and the angles too.", "The r²SCAN gap changes by +22 meV when squeezed and by −21 meV when stretched, so dE/d ln V is −1.08 eV and dE/dP is 26.6 meV per GPa.", "The least direct gap changes by +10 meV when squeezed and by −8 meV when stretched, so its dE/d ln V is −0.45 eV and its dE/dP is 11.2 meV per GPa.", "The integral of the spin density's size, which is 0.21 μB per atom, changes by −0.14% when squeezed and by +0.14% when stretched, so d ln m/d ln V is 0.07.", "A slope of under 1 eV in the volume is within the method's error, so even its sign is unsure.", "The remaining notes are on the crystal's structure and ground state.", "Where a spin is spread over several atoms, as here, the gap in r²SCAN was typically about half of HSE06's in our tests."]}, "run_times": {"this_property": ["r²SCAN relaxation in a fixed cell, 9 runs (16 atoms, 120 k-points, spin-polarised): from 20 s (3 steps) to 50 s (5 steps) on 16 vCPUs, summing to 5.3 min.", "r²SCAN single point with band energies, 3 runs (16 atoms, 120 k-points, spin-polarised): from 15 s (bands at 37 k-points) to 21 s (bands at 77 k-points) on 16 vCPUs (AMD EPYC), summing to 55 s.", "Together these used 1.7 vCPU-hours."]}}